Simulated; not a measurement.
{"material": "Ge/ZnS₀.₇₅Te₀.₂₅ on GaAs(110)", "family": "junctions between semiconductors of different families", "design": {"substrate": "GaAs", "face": "110", "first": "Ge", "second": "ZnS0.75Te0.25"}, "junction": "Ge/ZnS₀.₇₅Te₀.₂₅ on GaAs(110)", "substrate": "GaAs", "face": "110", "method": "VASP. Each layer is strained to the substrate's lattice and relaxed in r²SCAN+rVV10. Its band edges are HSE06's, plus the shift that spin–orbit coupling gives the valence edge in r²SCAN. A superlattice of the two, relaxed in r²SCAN, lines them up. An alloy's conduction edge is the centre of its lowest unfolded valley. Its valence edge comes from the centre of its cell's three top levels, split again by the standard three-band formula, with its parents' calculated splitting under this strain and the cell's own strength of spin–orbit coupling.", "check_against_measurements": {"summary": "Against 14 measured junctions between families, the barrier for holes missed by 0.38 eV on average and by up to 0.75. Ten have germanium or its tin alloy as one side, six of them from one laboratory, and all ten steps came out too large in size. Only two join a III–V to a II–VI, and both came out about 0.2 eV too small. The other two, with silicon and copper chloride, came out 0.6 eV too small, and silicon-rich layers were left out of these rules after that was seen. Ten were measured on (001), where the offset depends on the interface's make-up, and all were calculated on (110). Barriers for electrons missed by 0.34 on average, their changes were no better than predicting none, and the gaps weren't scored.", "properties": {"barrier for holes": {"bar": "missed, with values 0.38 eV off on average against a bar of 0.34, though its error in a change is 0.17 where predicting no change has 0.49", "least_change_taken_as_resolved": "0.65 eV"}}, "failed": {"barrier for electrons": "an error in a change of 0.34 eV, against a bar of 0.17 and 0.33 for predicting no change"}}, "limits": "The atoms are at rest and the interfaces abrupt. Each layer is taken as coherent and uniform, whether or not it could be grown so. This method's gaps are mostly too small, by up to about 0.3 eV in cubic III–V compounds, 0.5 in cubic II–VI ones and 0.9 in ZnO, so it can close a narrow gap that is really open. Real interfaces between families mix and dope each other, which is left out. Against the centre of the top levels in cells of 256 atoms, in r²SCAN without spin–orbit coupling, an alloy's valence edge was mostly within 0.04 eV, but up to 0.12 too low in alloys of very unlike anions, whose highest, partly localised level lay up to 0.18 above it. The small cell also mixes the valleys, so the conduction edge can lie 0.3 eV above the cell's lowest level, and is then uncertain by about 0.1.", "definition": "A barrier is the step in energy that a carrier meets in passing from the first layer into the second, as the mean of the superlattice's two interfaces. For electrons it is the second layer's conduction edge less the first's, and for holes the first layer's valence edge less the second's.", "barriers_eV": {"HSE06": {"electrons": 0.041, "holes": 1.348}, "HSE06 with spin–orbit coupling": {"electrons": 0.041, "holes": 1.342}}, "alignment_as_calculated": "of type I, with both carriers in the first layer, though its smaller barrier is near enough to zero for the method's error to change the type", "first_layer": {"material": "Ge", "cell": "four atoms", "unstrained_a_by_Vegards_law_A": 5.65, "mean_strain_in_plane_percent": 0.02, "strain_along_growth_axis_percent": 0.04, "mean_tensile_stress_in_plane_GPa": -0.0, "mean_bond_lengths_A": {"Ge–Ge": 2.447}, "band_gap_eV": {"HSE06": 0.806, "HSE06 with spin–orbit coupling": 0.711}, "HSE06_valleys_above_conduction_edge_eV": {"L": [0.0, 0.0, -0.0, -0.0], "Γ": [0.08], "Δ": [0.24, 0.24, 0.24], "X": [0.44, 0.44, 0.44]}, "r2SCAN_splitting_of_top_two_valence_bands_eV": 0.002, "structure_before_relaxing": {"cell_A": [[3.996, 0.0, 0.0], [0.0, 5.651, 0.0], [0.0, 0.0, 3.995]], "symbols": ["Ge", "Ge", "Ge", "Ge"], "positions_A": [[0.0, 0.0, 0.999], [0.0, 1.413, 2.996], [1.998, 2.826, 2.996], [1.998, 4.238, 0.999]]}, "structure_after_relaxing": {"cell_A": [[3.996, 0.0, 0.0], [0.0, 5.651, 0.0], [0.0, 0.0, 3.997]], "symbols": ["Ge", "Ge", "Ge", "Ge"], "positions_A": [[0.0, 0.0, 0.999], [-0.0, 1.413, 2.998], [1.998, 2.826, 2.998], [1.998, 4.238, 0.999]]}}, "second_layer": {"material": "ZnS0.75Te0.25", "cell": "one special quasirandom structure of 32 atoms", "unstrained_a_by_Vegards_law_A": 5.55, "mean_strain_in_plane_percent": 1.82, "strain_along_growth_axis_percent": -1.14, "mean_tensile_stress_in_plane_GPa": 2.5, "mean_bond_lengths_A": {"Zn–S": 2.374, "Zn–Te": 2.592}, "band_gap_eV": {"HSE06": 2.196, "HSE06 with spin–orbit coupling": 2.095}, "HSE06_valleys_above_conduction_edge_eV": {"Γ": [0.0], "L": [1.08, 1.08, 1.3, 1.3], "X": [1.24, 1.25, 1.18], "Δ": [1.34, 1.36, 1.3]}, "splitting_of_top_two_valence_bands_from_its_parents_under_this_strain_eV": 0.133, "small_cells_own_highest_level_above_the_valence_edge_eV": 0.146, "structure_before_relaxing": {"cell_A": [[7.992, 0.0, 0.0], [0.0, 11.302, 0.0], [0.0, 0.0, 7.764]], "symbols": ["Zn", "S", "Zn", "S", "Zn", "S", "Zn", "S", "Zn", "S", "Zn", "S", "Zn", "Te", "Zn", "S", "Zn", "S", "Zn", "S", "Zn", "Te", "Zn", "Te", "Zn", "S", "Zn", "S", "Zn", "Te", "Zn", "S"], "positions_A": [[0.0, 0.0, 0.971], [0.0, 1.413, 2.912], [1.998, 2.826, 2.912], [1.998, 4.238, 0.971], [0.0, 0.0, 4.853], [0.0, 1.413, 6.794], [1.998, 2.826, 6.794], [1.998, 4.238, 4.853], [0.0, 5.651, 0.971], [0.0, 7.064, 2.912], [1.998, 8.476, 2.912], [1.998, 9.889, 0.971], [0.0, 5.651, 4.853], [0.0, 7.064, 6.794], [1.998, 8.476, 6.794], [1.998, 9.889, 4.853], [3.996, 0.0, 0.971], [3.996, 1.413, 2.912], [5.994, 2.826, 2.912], [5.994, 4.238, 0.971], [3.996, 0.0, 4.853], [3.996, 1.413, 6.794], [5.994, 2.826, 6.794], [5.994, 4.238, 4.853], [3.996, 5.651, 0.971], [3.996, 7.064, 2.912], [5.994, 8.476, 2.912], [5.994, 9.889, 0.971], [3.996, 5.651, 4.853], [3.996, 7.064, 6.794], [5.994, 8.476, 6.794], [5.994, 9.889, 4.853]]}, "structure_after_relaxing": {"cell_A": [[7.992, 0.0, 0.0], [0.0, 11.302, 0.0], [0.0, 0.0, 7.759]], "symbols": ["Zn", "S", "Zn", "S", "Zn", "S", "Zn", "S", "Zn", "S", "Zn", "S", "Zn", "Te", "Zn", "S", "Zn", "S", "Zn", "S", "Zn", "Te", "Zn", "Te", "Zn", "S", "Zn", "S", "Zn", "Te", "Zn", "S"], "positions_A": [[0.021, -0.003, 1.002], [0.022, 1.384, 2.89], [1.988, 2.734, 2.897], [1.969, 4.207, 1.045], [0.012, 0.027, 4.82], [0.039, 1.376, 6.816], [1.86, 2.929, 6.803], [1.971, 4.196, 4.776], [-0.007, 5.537, 1.128], [0.025, 7.123, 2.866], [1.979, 8.461, 2.892], [1.965, 9.949, 1.062], [0.151, 5.67, 4.666], [0.019, 7.116, 6.808], [1.991, 8.777, 6.81], [1.976, 9.948, 4.77], [3.977, -0.146, 1.117], [3.962, 1.374, 2.881], [5.984, 2.6, 2.795], [6.013, 4.198, 1.064], [4.002, -0.109, 4.687], [3.976, 1.388, 6.804], [6.158, 2.792, 6.957], [6.009, 4.213, 4.801], [3.988, 5.52, 1.111], [3.971, 7.115, 2.88], [6.018, 8.433, 2.902], [6.022, 9.943, 1.047], [3.834, 5.647, 4.705], [3.976, 7.13, 6.818], [6.001, 8.748, 6.774], [6.029, 9.951, 4.756]]}}, "superlattice_before_relaxing": {"cell_A": [[7.992, 0.0, 0.0], [0.0, 11.302, 0.0], [0.0, 0.0, 31.506]], "symbols": ["Ge", "Ge", "Ge", "Ge", "Ge", "Ge", "Ge", "Ge", "Ge", "Ge", "Ge", "Ge", "Ge", "Ge", "Ge", "Ge", "Ge", "Ge", "Ge", "Ge", "Ge", "Ge", "Ge", "Ge", "Ge", "Ge", "Ge", "Ge", "Ge", "Ge", "Ge", "Ge", "Ge", "Ge", "Ge", "Ge", "Ge", "Ge", "Ge", "Ge", "Ge", "Ge", "Ge", "Ge", "Ge", "Ge", "Ge", "Ge", "Ge", "Ge", "Ge", "Ge", "Ge", "Ge", "Ge", "Ge", "Ge", "Ge", "Ge", "Ge", "Ge", "Ge", "Ge", "Ge", "Zn", "S", "Zn", "S", "Zn", "S", "Zn", "S", "Zn", "S", "Zn", "S", "Zn", "Te", "Zn", "S", "Zn", "S", "Zn", "S", "Zn", "Te", "Zn", "Te", "Zn", "S", "Zn", "S", "Zn", "Te", "Zn", "S", "Zn", "S", "Zn", "S", "Zn", "S", "Zn", "S", "Zn", "S", "Zn", "S", "Zn", "Te", "Zn", "S", "Zn", "S", "Zn", "S", "Zn", "Te", "Zn", "Te", "Zn", "S", "Zn", "S", "Zn", "Te", "Zn", "S"], "positions_A": [[0.0, 0.0, 0.999], [0.0, 1.413, 2.998], [1.998, 2.826, 2.998], [1.998, 4.238, 0.999], [0.0, 0.0, 4.996], [0.0, 1.413, 6.994], [1.998, 2.826, 6.994], [1.998, 4.238, 4.996], [0.0, 0.0, 8.993], [0.0, 1.413, 10.991], [1.998, 2.826, 10.991], [1.998, 4.238, 8.993], [0.0, 0.0, 12.99], [0.0, 1.413, 14.988], [1.998, 2.826, 14.988], [1.998, 4.238, 12.99], [0.0, 5.651, 0.999], [0.0, 7.064, 2.998], [1.998, 8.477, 2.998], [1.998, 9.889, 0.999], [0.0, 5.651, 4.996], [0.0, 7.064, 6.994], [1.998, 8.477, 6.994], [1.998, 9.889, 4.996], [0.0, 5.651, 8.993], [0.0, 7.064, 10.991], [1.998, 8.477, 10.991], [1.998, 9.889, 8.993], [0.0, 5.651, 12.99], [0.0, 7.064, 14.988], [1.998, 8.477, 14.988], [1.998, 9.889, 12.99], [3.996, 0.0, 0.999], [3.996, 1.413, 2.998], [5.994, 2.826, 2.998], [5.994, 4.238, 0.999], [3.996, 0.0, 4.996], [3.996, 1.413, 6.994], [5.994, 2.826, 6.994], [5.994, 4.238, 4.996], [3.996, 0.0, 8.993], [3.996, 1.413, 10.991], [5.994, 2.826, 10.991], [5.994, 4.238, 8.993], [3.996, 0.0, 12.99], [3.996, 1.413, 14.988], [5.994, 2.826, 14.988], [5.994, 4.238, 12.99], [3.996, 5.651, 0.999], [3.996, 7.064, 2.998], [5.994, 8.477, 2.998], [5.994, 9.889, 0.999], [3.996, 5.651, 4.996], [3.996, 7.064, 6.994], [5.994, 8.477, 6.994], [5.994, 9.889, 4.996], [3.996, 5.651, 8.993], [3.996, 7.064, 10.991], [5.994, 8.477, 10.991], [5.994, 9.889, 8.993], [3.996, 5.651, 12.99], [3.996, 7.064, 14.988], [5.994, 8.477, 14.988], [5.994, 9.889, 12.99], [0.021, 11.299, 16.99], [0.022, 1.384, 18.877], [1.988, 2.734, 18.884], [1.969, 4.207, 17.032], [0.012, 0.027, 20.807], [0.039, 1.376, 22.804], [1.86, 2.929, 22.79], [1.971, 4.196, 20.763], [7.984, 5.537, 17.115], [0.025, 7.123, 18.854], [1.979, 8.461, 18.879], [1.965, 9.949, 17.05], [0.151, 5.67, 20.653], [0.019, 7.116, 22.795], [1.991, 8.777, 22.797], [1.976, 9.948, 20.757], [3.977, 11.156, 17.104], [3.962, 1.374, 18.869], [5.984, 2.6, 18.782], [6.013, 4.198, 17.051], [4.002, 11.193, 20.674], [3.976, 1.388, 22.792], [6.158, 2.792, 22.945], [6.009, 4.213, 20.789], [3.988, 5.52, 17.098], [3.971, 7.115, 18.868], [6.018, 8.433, 18.889], [6.022, 9.943, 17.034], [3.834, 5.647, 20.692], [3.976, 7.13, 22.805], [6.001, 8.748, 22.761], [6.029, 9.951, 20.743], [0.021, 11.299, 24.749], [0.022, 1.384, 26.637], [1.988, 2.734, 26.643], [1.969, 4.207, 24.792], [0.012, 0.027, 28.566], [0.039, 1.376, 30.563], [1.86, 2.929, 30.549], [1.971, 4.196, 28.522], [7.984, 5.537, 24.874], [0.025, 7.123, 26.613], [1.979, 8.461, 26.638], [1.965, 9.949, 24.809], [0.151, 5.67, 28.413], [0.019, 7.116, 30.554], [1.991, 8.777, 30.556], [1.976, 9.948, 28.516], [3.977, 11.156, 24.863], [3.962, 1.374, 26.628], [5.984, 2.6, 26.542], [6.013, 4.198, 24.81], [4.002, 11.193, 28.433], [3.976, 1.388, 30.551], [6.158, 2.792, 30.704], [6.009, 4.213, 28.548], [3.988, 5.52, 24.858], [3.971, 7.115, 26.627], [6.018, 8.433, 26.648], [6.022, 9.943, 24.793], [3.834, 5.647, 28.451], [3.976, 7.13, 30.564], [6.001, 8.748, 30.52], [6.029, 9.951, 28.502]]}, "superlattice_after_relaxing": {"cell_A": [[7.992, 0.0, 0.0], [0.0, 11.302, 0.0], [0.0, 0.0, 31.506]], "symbols": ["Ge", "Ge", "Ge", "Ge", "Ge", "Ge", "Ge", "Ge", "Ge", "Ge", "Ge", "Ge", "Ge", "Ge", "Ge", "Ge", "Ge", "Ge", "Ge", "Ge", "Ge", "Ge", "Ge", "Ge", "Ge", "Ge", "Ge", "Ge", "Ge", "Ge", "Ge", "Ge", "Ge", "Ge", "Ge", "Ge", "Ge", "Ge", "Ge", "Ge", "Ge", "Ge", "Ge", "Ge", "Ge", "Ge", "Ge", "Ge", "Ge", "Ge", "Ge", "Ge", "Ge", "Ge", "Ge", "Ge", "Ge", "Ge", "Ge", "Ge", "Ge", "Ge", "Ge", "Ge", "Zn", "S", "Zn", "S", "Zn", "S", "Zn", "S", "Zn", "S", "Zn", "S", "Zn", "Te", "Zn", "S", "Zn", "S", "Zn", "S", "Zn", "Te", "Zn", "Te", "Zn", "S", "Zn", "S", "Zn", "Te", "Zn", "S", "Zn", "S", "Zn", "S", "Zn", "S", "Zn", "S", "Zn", "S", "Zn", "S", "Zn", "Te", "Zn", "S", "Zn", "S", "Zn", "S", "Zn", "Te", "Zn", "Te", "Zn", "S", "Zn", "S", "Zn", "Te", "Zn", "S"], "positions_A": [[0.014, 0.113, 1.11], [0.004, 1.616, 3.052], [2.007, 3.007, 3.061], [1.969, 4.266, 0.966], [0.01, 0.137, 5.017], [0.009, 1.564, 7.021], [2.007, 2.982, 7.059], [2.013, 4.408, 5.065], [0.008, 0.161, 9.03], [0.005, 1.563, 11.031], [2.002, 2.978, 11.074], [2.003, 4.39, 9.067], [0.005, 0.173, 13.038], [-0.007, 1.446, 15.121], [1.996, 2.864, 14.998], [2.0, 4.409, 13.076], [0.009, 5.684, 1.237], [0.006, 7.242, 3.1], [2.0, 8.637, 3.038], [1.993, 9.997, 1.005], [0.009, 5.81, 5.08], [0.01, 7.228, 7.063], [2.005, 8.639, 7.067], [2.013, 10.031, 5.053], [0.006, 5.805, 9.046], [0.005, 7.218, 11.031], [2.001, 8.63, 11.065], [2.003, 10.05, 9.066], [0.001, 5.828, 13.028], [-0.008, 7.088, 15.109], [1.994, 8.5, 14.984], [1.999, 10.051, 13.069], [3.999, 0.03, 1.263], [4.008, 1.61, 3.11], [6.002, 3.017, 3.118], [6.037, 4.256, 1.031], [4.003, 0.152, 5.068], [4.003, 1.567, 7.058], [6.002, 2.978, 7.077], [5.998, 4.413, 5.104], [4.002, 0.155, 9.045], [3.999, 1.564, 11.031], [5.998, 2.975, 11.067], [6.002, 4.389, 9.071], [3.993, 0.173, 13.027], [4.0, 1.449, 15.097], [5.993, 2.87, 14.957], [5.996, 4.413, 13.051], [4.002, 5.622, 1.168], [4.01, 7.224, 3.031], [6.011, 8.651, 3.018], [6.013, 9.997, 0.964], [4.006, 5.829, 5.052], [4.003, 7.23, 7.052], [6.003, 8.638, 7.061], [5.996, 10.035, 5.045], [4.003, 5.803, 9.038], [3.999, 7.218, 11.028], [5.999, 8.631, 11.07], [6.002, 10.049, 9.064], [3.998, 5.828, 13.03], [3.997, 7.091, 15.114], [5.992, 8.514, 14.998], [5.994, 10.059, 13.075], [0.008, 11.162, 16.94], [0.018, 1.217, 18.878], [1.979, 2.575, 18.852], [1.992, 4.117, 17.028], [-0.001, -0.115, 20.796], [0.025, 1.237, 22.771], [1.851, 2.776, 22.725], [1.958, 4.048, 20.711], [7.979, 5.52, 16.929], [0.021, 6.988, 18.816], [1.981, 8.313, 18.856], [1.995, 9.773, 16.979], [0.144, 5.527, 20.601], [0.006, 6.968, 22.745], [1.984, 8.621, 22.724], [1.964, 9.814, 20.704], [3.981, 11.153, 16.886], [3.952, 1.215, 18.807], [5.977, 2.435, 18.69], [5.983, 4.097, 16.971], [3.993, 11.054, 20.618], [3.966, 1.243, 22.739], [6.143, 2.654, 22.856], [6.003, 4.065, 20.688], [3.985, 5.54, 16.95], [3.961, 6.982, 18.861], [6.0, 8.273, 18.896], [5.988, 9.763, 17.017], [3.823, 5.487, 20.644], [3.964, 6.97, 22.755], [5.981, 8.591, 22.707], [6.016, 9.814, 20.708], [0.013, 11.146, 24.698], [0.014, 1.236, 26.579], [1.977, 2.582, 26.551], [1.958, 4.059, 24.715], [0.009, -0.145, 28.491], [0.046, 1.255, 30.484], [1.842, 2.884, 30.493], [1.971, 4.042, 28.404], [7.974, 5.39, 24.82], [0.017, 6.967, 26.573], [1.974, 8.302, 26.546], [1.961, 9.798, 24.729], [0.148, 5.493, 28.366], [0.026, 7.049, 30.471], [2.005, 8.749, 30.485], [1.975, 9.8, 28.391], [3.971, 11.015, 24.815], [3.958, 1.229, 26.587], [5.978, 2.456, 26.455], [6.004, 4.051, 24.726], [4.001, 11.028, 28.384], [3.986, 1.317, 30.48], [6.195, 2.724, 30.703], [6.009, 4.049, 28.47], [3.976, 5.367, 24.805], [3.967, 6.96, 26.574], [6.01, 8.282, 26.557], [6.012, 9.796, 24.719], [3.835, 5.463, 28.378], [3.979, 7.047, 30.446], [5.997, 8.711, 30.45], [6.024, 9.802, 28.378]]}, "run_times": ["r²SCAN+rVV10 relaxation of a strained layer in VASP, 2 runs (4 to 32 atoms): 121 to 2,288 s each on 16 vCPUs (AMD EPYC, Intel Xeon).", "r²SCAN and HSE06 levels of a strained layer in VASP, 2 runs (4 to 32 atoms): 413 to 1,436 s each on 16 vCPUs (AMD EPYC).", "r²SCAN levels of a strained layer, without and with spin–orbit coupling, in VASP, 2 runs (4 to 32 atoms): 45 to 878 s each on 16 vCPUs (AMD EPYC).", "r²SCAN relaxation of the superlattice in VASP (128 atoms): 3,239 s on 60 vCPUs (AMD EPYC)."]}